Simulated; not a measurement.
{"formula": "WCl4", "space_group": "C2/m", "property": "relaxed structure and ground state", "method": {"name": "r²SCAN-L", "program": "VASP 6.6.1", "in_general": "The crystal is relaxed with density functional theory in VASP, a plane-wave PAW code, using r²SCAN-L, a meta-GGA functional that takes the density's Laplacian in place of the orbitals' kinetic energy, with spin. DFT starts from a learned potential's guess (PET-MAD or PET-OMat) where that lies near the starting structure, and from the starting structure too where the guess goes far. A few collinear magnetic orders are tried wherever a moment survives, and the relaxation keeps the starting symmetry unless such an order lowers it. All this is at 0 K, for perfectly ordered crystals, without zero-point energy, spin–orbit coupling, a Hubbard U or long-range dispersion forces. VASP gives the energies, forces and stresses, and our own optimiser moves the atoms and the cell, with the stress corrected for the finite cutoff. With moments it converges badly in VASP at these settings. In our tests on 16 small magnets a tenth of its runs failed, and only four crystals had a result after four or more hours on 16 CPUs. Four elements that it doesn't take here converged in it to energies that seem too low by over 0.1 eV per atom, and a compound could do the same.", "caveats": ["In our tests this functional took one or more elements, which it isn't run on, to energies that seem too low by over 0.1 eV per atom. A compound could do the same."]}, "structure": {"cell": {"a": 12.123, "b": 6.461, "c": 8.261, "beta": 130.9}, "sites": [["W", "4g", 0, 0.2041, 0], ["Cl", "4i", 0.2142, 0, 0.1839], ["Cl", "4i", 0.3219, 0, 0.8468], ["Cl", "8j", 0.023, 0.2386, 0.2975]], "relaxed_in": "r²SCAN-L", "starting_structure": "a calculated one from the Materials Project", "before_relaxation": {"space_group": "C2/m", "cell": {"a": 12.186, "b": 6.467, "c": 8.289, "beta": 130.82}, "sites": [["W", "4g", 0, 0.2036, 0], ["Cl", "4i", 0.212, 0, 0.1833], ["Cl", "4i", 0.3233, 0, 0.8472], ["Cl", "8j", 0.0216, 0.2383, 0.295]]}}, "values": {"volume_Å3_per_atom": 24.46, "density_g_per_cm3": 4.42, "formation_energy_eV_per_atom": -1.033, "band_gap_eV": 0.36, "least_direct_gap_eV": 0.44, "magnetic_order": "none"}, "notes_on_the_results": {"notes": ["Relaxed WCl₄: space group C2/m, 10 atoms in the primitive cell, 24.46 Å³ per atom, 4.42 g/cm³", "Neighbours: W has 6 Cl (2 at 2.30, 2 at 2.37 and 2 at 2.52 Å) and 1 W at 2.64 Å [WCl₆ octahedron, angles 81 to 112°]. Cl1 has 2 W at 2.37 Å (68° apart). Cl2 has 2 W at 2.52 Å (99° apart). Cl3 has 1 W at 2.30 Å.", "The strongest bonds, judged by their lengths, form chains, and the shortest contact between those is Cl–Cl at 3.63 Å.", "Formation energy: −1.033 eV per atom, from bcc W (space group Im-3m) and Cl₂ molecules.", "Magnetism: no moments. No lower state came from starting with parallel or opposed spins.", "Band gap (r²SCAN-L): 0.36 eV, indirect, from a point near k = (0, 0.72, 0) to the zone-boundary point k = (1, 0, −0.5). The least direct gap is 0.44 eV, at a point near k = (0, 0.7, 0). Here k is in the reciprocal axes of the conventional cell."]}, "run_times": {"this_calculation": ["VASP, r²SCAN-L single point, 3 runs (10 atoms, light settings): from 2.8 min (45 k-points) to 5.5 min (45 k-points, spin-polarised) on 4 vCPUs (AMD EPYC), summing to 14 min.", "VASP, r²SCAN-L single point (10 atoms, 128 k-points): 2.6 min on 16 vCPUs (AMD EPYC).", "The learned potential PET-OMat, finite-difference Hessian to precondition DFT's relaxation, 2 runs (10 atoms): 9 to 11 s each on 4 vCPUs (AMD EPYC).", "VASP, r²SCAN-L relaxation, 2 runs (10 atoms): 3.7 min (100 k-points, 3 steps) and 4.3 min (45 k-points, 4 steps) on 16 vCPUs.", "VASP, r²SCAN-L single point with band energies (10 atoms, 100 k-points, bands at 273 k-points): 33 min on 16 vCPUs (AMD EPYC).", "Together these used 13 vCPU-hours."]}}